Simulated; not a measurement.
{"formula": "Sr2Au3Zn2", "space_group": "Cmcm", "property": "optical response and colour of a metal", "method": {"name": "r²SCAN", "program": "dft", "known_error": "In our tests on 21 metals, its reflectance near 633 nm missed the measured one by 4 percentage points in the median, but by 19 to 28 in copper, TiN and AuAl₂, and in an earlier test by 38 in VN."}, "notes": ["The spectrum is that of independent particles, without local fields or spin–orbit coupling. The free electrons' damping isn't calculated, but taken as 0.1 eV. The transitions between bands are smeared by 0.1 eV, and their lifetimes, which would smooth peaks and dips, are left out.", "A reflectance is a flat surface's at normal incidence, and the colour is that of its mirror reflection in daylight. They and ε are means over polarisations. The film is free-standing and has that mean ε, and the sunlight is AM1.5G. The sphere is far smaller than the wavelength, and a value for a range is a mean over photon energy.", "r²SCAN puts the filled d bands of Au too high, so any transitions from them begin too low, in a true metal by some tenths of an eV.", "The lowest plasmon is taken as the first energy at which ε₁ rises through zero with an ε₂ under 2, or under 5 if that zero is sharp. The strongest peak of energy loss can lie far higher."], "values": {"unscreened_plasma_energy_of_free_electrons_eV": 3.89, "least_unscreened_plasma_energy_over_polarisations_eV": 3.84, "polarisation_of_plasmon_and_onset": "none, as they are those of the mean ε", "lowest_plasmon_eV": 7.41, "interband_onset_eV": null, "reflectance_percent": {"450 nm": 53, "550 nm": 62, "633 nm": 64, "650 nm": 65}, "permittivity_at_633_nm": {"ε1": -9.1, "ε2": 13}, "interband_ε2": {"0.5 eV": 70, "0.75 eV": 47, "1 eV": 35, "1.25 eV": 30, "1.5 eV": 24, "2 eV": 13, "3 eV": 6.6, "5 eV": 4.9}, "plasmonic_quality_−ε1/ε2_at_633_nm": 0.7, "colour_CIELAB": {"L*": 83, "a*": -2, "b*": 7, "C*": 8}, "sunlight_absorbed_by_an_opaque_piece_percent": 35, "daylight_through_a_10_nm_film_percent": 35, "width_of_hyperbolic_range_eV": 0.0, "absorption_of_a_small_sphere_in_water_um2_per_um3": {"400 to 700 nm": 29, "700 to 1350 nm": 4.8}, "mean_interband_ε2_from_800_to_2500_nm": 39}, "structure": {"cell": {"a": 4.346, "b": 19.672, "c": 7.586}, "sites": [["Sr", "4c", 0, 0.0578, 0.25], ["Sr", "4c", 0, 0.8422, 0.25], ["Au", "4c", 0, 0.2238, 0.25], ["Au", "8f", 0, 0.4337, 0.0589], ["Zn", "8f", 0, 0.3071, 0.5614]], "relaxed_in": "r²SCAN", "starting_structure": "a calculated one from the Alexandria database"}, "ground_state": {"method": "r²SCAN", "program": "dft", "energy_above_hull_meV_per_atom": 2, "magnetic_order": "none"}, "notes_on_the_results": {"notes": ["The free electrons' plasma energy is 3.89 eV (4.0 along a, 3.8 along b and 3.9 along c). The mean ε₁ first rises through zero at 4.44 eV, but with an ε₂ of 4.1 that is too damped to count as a plasmon. With such a loss a zero counts only if its width is under a fifth of its energy, and this one's width is 2.85 eV. The lowest zero that is sharp, or has little loss, is the plasmon at 7.41 eV. By axis, the lowest plasmons are: none under 8 eV (a zero at 4.05 eV is too damped) along a, 7.35 eV along b and 7.31 eV along c.", "Up to 8 eV, the mean ε₂ of the transitions between bands has a local peak of 5.0 at 4.9 eV. It is already over 1 at 0.3 eV, the lowest energy that is looked at, so no onset is given. A clear window, in which it stays under 1 just above the plasmon, is looked for only where the plasmon lies under 5 eV.", "At 633 nm, depending on the polarisation, it reflects 63% along a, 67% along b and 61% along c, a contrast of 7 points by the unrounded values.", "The absorption of a small sphere of it in water has no strong, clear peak between 0.5 and 5 eV, but rises to 80 μm² per μm³ by 5 eV. The sphere's plasmon needs ε₁ near −3.5 and a small ε₂.", "From 4.06 eV to 5.63 eV, ε₁ is negative for one polarisation and positive for another, and that is the widest of several such stretches. But to count as hyperbolic it has to be larger in size than ε₂ in both, and no such range is 0.05 eV wide. Within that stretch it comes nearest at 4.33 eV, where ε is 1.6 + 3.3i along a, −0.70 + 4.1i along b and −2.1 + 4.3i along c."]}, "run_times": {"this_property": ["r²SCAN single point with independent-particle optics (14 atoms, 200 k-points, 100-point k-mesh for the optics, 215 bands, k·p interpolation between the k-points): 2.6 min on 4 vCPUs (AMD EPYC)."]}}